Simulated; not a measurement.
{"formula": "TlLaSnBr6", "space_group": "P-31c", "property": "lattice thermal conductivity", "of": {"temperature_K": 300}, "method": {"name": "harmonic phonons by finite displacements in r²SCAN+rVV10", "program": "Our DFT code for the forces and phonopy 4.13 for the interpolation, with our own scripts for the force constants and sums", "known_error": "In our tests of r²SCAN, 11 of 136 crystals with a measured structure had an imaginary mode, and in 7 crystals whose lowest mode was at 20i to 73i cm⁻¹, VASP's lay within 9 cm⁻¹ of it."}, "notes": ["The vibrations are calculated without spin–orbit coupling, which can shift them with such heavy atoms.", "The remaining notes are on the crystal's structure and ground state.", "Without spin–orbit coupling, the gap in r²SCAN+rVV10 of a halide of Tl or Pb is typically about 10% too narrow.", "With spin–orbit coupling a gap in r²SCAN+rVV10 is usually too narrow, so it needn't be nearer the real one than the gap without."], "structure": {"cell": {"a": 7.663, "c": 13.475}, "sites": [["Tl", "2b", 0, 0, 0], ["La", "2c", "1/3", "2/3", 0.25], ["Sn", "2d", "2/3", "1/3", 0.25], ["Br", "12i", 0.0019, 0.3656, 0.1267]], "relaxed_in": "r²SCAN+rVV10", "starting_structure": "a calculated one from the Alexandria database"}, "values": {"conductivity_W_per_m_K": null}, "ground_state": {"method": "r²SCAN+rVV10", "program": "our DFT code", "energy_above_hull_meV_per_atom": 81, "magnetic_order": "none"}, "notes_on_the_results": {"notes": ["No conductivity was calculated, since the Boltzmann equation needs every phonon to be real.", "There are imaginary modes at 2 of the 4 wavevectors that were calculated. The lowest calculated mode is 15i cm⁻¹ at Γ. It has 73% of its kinetic energy on Br and 27% on Tl. So the crystal would probably distort at 0 K, unless zero-point motion prevents it. Heat can make such a structure stable, which harmonic phonons can't show."]}, "run_times": {"this_property": ["Our DFT code, r²SCAN+rVV10 single point (18 atoms, 24 k-points): 42 s on 4 vCPUs (Intel Xeon).", "Our DFT code, r²SCAN+rVV10 single point, 47 runs: from 7 s (18 atoms, 24 k-points) to 61 s (36 atoms, 12 k-points) on 16 vCPUs, summing to 22 min.", "Our DFT code, r²SCAN DFPT permittivity and Born charges with their ground state (18 atoms, 18 k-points, further k-points of its own for the field's response): 34 s on 16 vCPUs (Intel Xeon).", "phonopy, phonon spectrum and thermal properties from given force constants (18 atoms): 3 s on 4 vCPUs (AMD EPYC).", "phonopy, phonon density of states from given force constants (18 atoms): 2 s on 4 vCPUs (AMD EPYC).", "Together these used 6.2 vCPU-hours."]}}